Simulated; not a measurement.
{"formula": "Ca8Zn4Ge5Si3O28", "space_group": "P1", "property": "refractive index and optical absorption", "method": {"name": "r²SCAN by independent particles, moved to HSE06's gap, without excitons, local fields, phonons or spin–orbit coupling", "program": "dft", "known_error": "In our tests on 54 crystals with direct gaps over 1.2 eV, it missed the refractive index measured below the gap by 3% on average, while Abbe numbers were about a quarter too high, and absorption near the edge was often only half the measured."}, "notes": ["The remaining notes are on the crystal's structure and ground state.", "The gap in r²SCAN is typically 20 to 30% too narrow, by our tests."], "values": {"refractive_index_at_long_wavelengths": 1.72, "electronic_permittivity": 2.97, "refractive_index_at_589_nm": 1.74, "refractive_index_at_589_nm_by_polarisation": {"at 29° from c": 1.73, "at 7° from a": 1.74, "at 52° from b": 1.75}, "birefringence_at_long_wavelengths": 0.018, "birefringence_at_589_nm": 0.018, "abbe_number": 53, "onset_of_direct_absorption_at_1_per_μm_eV": 5.58, "onset_above_band_gap_eV": 0.26, "onset_of_direct_absorption_at_10_per_μm_eV": 6.37, "direct_absorption_at_589_nm_per_μm": 0, "efficiency_of_an_ideal_solar_cell_0.5_μm_thick_by_direct_absorption_percent": 0.0}, "structure": {"cell": {"a": 7.921, "b": 9.027, "c": 9.399, "alpha": 66.4, "beta": 89.84, "gamma": 89.97}, "sites": [["Ca", "1a", 0, 0, 0], ["Ca", "1a", 0.0653, 0.5051, 0.4974], ["Ca", "1a", 0.2044, 0.2515, 0.2708], ["Ca", "1a", 0.3651, 0.6603, 0.6778], ["Ca", "1a", 0.5008, 0.412, 0.4417], ["Ca", "1a", 0.563, 0.9114, 0.9435], ["Ca", "1a", 0.7046, 0.1603, 0.1765], ["Ca", "1a", 0.8627, 0.7597, 0.7625], ["Zn", "1a", 0.1929, 0.6291, 0.0848], ["Zn", "1a", 0.3778, 0.2851, 0.8585], ["Zn", "1a", 0.691, 0.7867, 0.3605], ["Zn", "1a", 0.8748, 0.1296, 0.583], ["Ge", "1a", 0.0515, 0.4291, 0.8937], ["Ge", "1a", 0.2372, 0.0844, 0.6784], ["Ge", "1a", 0.3288, 0.8311, 0.2661], ["Ge", "1a", 0.7358, 0.3308, 0.7631], ["Ge", "1a", 0.8269, 0.585, 0.1777], ["Si", "1a", 0.0114, 0.9291, 0.3894], ["Si", "1a", 0.5119, 0.4848, 0.0534], ["Si", "1a", 0.5533, 0.9861, 0.5533], ["O", "1a", 0.006, 0.7608, 0.5389], ["O", "1a", 0.0242, 0.498, 0.2444], ["O", "1a", 0.0396, -0.0012, 0.7461], ["O", "1a", 0.0522, 0.2486, 0.0543], ["O", "1a", 0.1089, 0.6139, 0.8999], ["O", "1a", 0.186, 0.4244, 0.7469], ["O", "1a", 0.2071, 0.9703, 0.3172], ["O", "1a", 0.2221, 0.8268, 0.1057], ["O", "1a", 0.2365, 0.2686, 0.5171], ["O", "1a", 0.3308, 0.6459, 0.4257], ["O", "1a", 0.3419, 0.0867, 0.8407], ["O", "1a", 0.359, 0.9439, 0.6286], ["O", "1a", 0.3852, 0.4878, 0.1904], ["O", "1a", 0.4619, 0.3184, 0.0346], ["O", "1a", 0.5076, 0.6532, 0.9041], ["O", "1a", 0.5258, 0.9175, 0.1968], ["O", "1a", 0.5389, 0.4144, 0.6922], ["O", "1a", 0.5571, 0.1529, 0.402], ["O", "1a", 0.6045, 0.8185, 0.5371], ["O", "1a", 0.6785, 0.9923, 0.6893], ["O", "1a", 0.7057, 0.4432, 0.1295], ["O", "1a", 0.7221, 0.5887, 0.3398], ["O", "1a", 0.7362, 0.1464, 0.9244], ["O", "1a", 0.8272, 0.7696, 0.017], ["O", "1a", 0.8439, 0.478, 0.8127], ["O", "1a", 0.8481, 0.3272, 0.6046], ["O", "1a", 0.8862, 0.9247, 0.2529], ["O", "1a", 0.9611, 0.0956, 0.408]], "relaxed_in": "r²SCAN", "starting_structure": "a calculated one from the Materials Project"}, "ground_state": {"method": "r²SCAN", "program": "dft", "energy_above_hull_meV_per_atom": 3, "magnetic_order": "none"}, "notes_on_the_results": {"notes": ["Every transition is moved up by 1.23 eV, which makes the least direct gap 5.39 eV, as in HSE06. The band gap in HSE06 is 5.32 eV, and without phonons nothing is absorbed between the two.", "The transition across r²SCAN's least direct gap, at Γ, is weak: its Kane energy 2|p|²/m is 0.16 eV, as a mean over polarisations. The first transition at that point whose mean Kane energy is 1 eV or more lies 0.10 eV higher.", "Some polarisation reaches 1 per μm at 5.51 eV, and at 5.65 eV all of them do, a spread of 0.14 eV. The first polarisation lies nearly perpendicular to the ab plane and the last at 27° from a, 89° apart.", "The onsets share the error of HSE06's gap. In our tests on crystals other than halides to which it gave 4 to 6 eV, HSE06 missed 14 measured band gaps by 0.4 eV on average, nearly always too narrow, and 28 edges of absorption by as much, either way."]}, "run_times": {"this_property": ["HSE06 single point with band energies (48 atoms, 8 k-points, bands at 4 k-points): 64 s on 16 vCPUs (AMD EPYC).", "r²SCAN single point with independent-particle optics (48 atoms, 36 k-points, 365 bands, k·p interpolation between the k-points): 2.4 min on 16 vCPUs (AMD EPYC).", "r²SCAN single point with independent-particle optics (48 atoms, 36 k-points, 1 k-point for the optics, 120 empty bands): 77 s on 16 vCPUs (AMD EPYC).", "Together these used 75 vCPU-minutes."]}}